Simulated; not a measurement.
{"formula": "RbK3Ru2O8", "space_group": "P-3m1", "property": "relaxed structure and formation energy", "method": {"name": "r²SCAN", "program": "dft", "known_error": "On oxides and halides in our tests, it missed measured formation enthalpies by 0.07 eV per atom and volumes by 1% on average. Its competing phases and elements may have used any of our builds. Put on one zero, their energies agreed within 0.13 meV per atom in nine of ten, but about one magnetic run in fifty ended in another state."}, "notes": ["A learned potential took the relaxation's first steps, and DFT finished it. No distortion of lower symmetry was looked for, except any that an order of spins or orbitals brings, so the crystal may be unstable against one.", "The hull is built from a list of measured and predicted phases of these elements, in the same method. Most of those were relaxed by a learned potential and then loosely by DFT, which in a few left the potential's cell as it was.", "In our tests the cohesive energies of 22 transition metals missed by 0.4 eV per atom on average, and a compound carries its elements' errors in proportion.", "A label such as K1 counts that element's sites, in the structure's order.", "The formation energy is relative to bcc Rb, bcc K, hcp Ru and O₂ molecules.", "Our list of phases has no other structure of this formula, so none was compared.", "Its gap is called direct or indirect in the zone of the magnetic cell, which is twice as large as the crystal's primitive cell and folds its bands.", "The calculation leaves out spin–orbit coupling, which is strong on Ru, and can change or remove the moments, and with them the order and any gap.", "r²SCAN can choose the wrong magnetic order, or give one to a crystal that really has none."], "caution": "Some of these results are doubtful; see the notes after them.", "values": {"formation_energy_eV_per_atom": -1.432, "energy_above_hull_meV_per_atom": 67, "cohesive_energy_eV_per_atom": 4.19, "band_gap_eV": 1.27, "gap_is_direct": false, "least_direct_gap_eV": 1.31, "density_g_per_cm3": 3.24, "volume_Å3_per_atom": 19.49, "magnetic_order": "antiferromagnetic", "kind_of_order_is_decided_in_this_method": true, "net_moment_μB_per_formula_unit": 0.0, "dimensions_of_bonding": 3, "is_polar": false, "nearest_neighbours_Å": {"Ru–O": 1.75, "K–O": 2.49, "Rb–O": 2.7}, "neighbours": {"Rb": "6 O at 2.70 Å [RbO₆ octahedron, angles 76 to 104°]", "K1": "12 O (6 at 2.95 and 6 at 3.55 Å) [distorted KO₁₂ icosahedron]", "K2": "7 O (1 at 2.49 and 6 at 3.10 Å)", "Ru": "4 O (1 at 1.75 and 3 at 1.78 Å) [RuO₄ tetrahedron, angles 106 to 112°]", "O1": "1 Ru at 1.75 Å and 4 K (1 at 2.49 and 3 at 3.55 Å)", "O2": "1 Ru at 1.78 Å, 1 Rb at 2.70 Å and 3 K (1 at 2.95 and 2 at 3.10 Å)"}, "shortest_distances_of_other_pairs_Å": {"K–Ru": 3.71, "Rb–K": 3.86}, "lowest_mixture_of_other_formulas": [{"formula": "K2RuO4", "space_group": "P2_1/c", "share_of_atoms": 0.75, "formation_energy_eV_per_atom": -1.506, "structure_is_by_analogy": true}, {"formula": "Rb2RuO4", "space_group": "Pnma", "share_of_atoms": 0.25, "formation_energy_eV_per_atom": -1.476, "structure_is_from": "the Materials Project"}], "energy_above_that_mixture_meV_per_atom": 67}, "structure": {"cell": {"a": 6.15, "c": 8.33}, "sites": [["Rb", "1a", 0, 0, 0], ["K", "1b", 0, 0, 0.5], ["K", "2d", "1/3", "2/3", 0.1804], ["Ru", "2d", "1/3", "2/3", 0.6891], ["O", "2d", "1/3", "2/3", 0.4795], ["O", "6i", 0.1793, 0.8207, 0.7707]], "relaxed_in": "r²SCAN", "before_relaxation": {"source": "a calculated one from the Alexandria database", "space_group": "P-3m1", "cell": {"a": 6.327, "c": 8.433}, "sites": [["Rb", "1a", 0, 0, 0], ["K", "1b", 0, 0, 0.5], ["K", "2d", "1/3", "2/3", 0.1861], ["Ru", "2d", "1/3", "2/3", 0.6948], ["O", "2d", "1/3", "2/3", 0.4846], ["O", "6i", 0.1806, 0.8194, 0.7746]]}}, "notes_on_the_results": {"notes": ["Without a U, the gap in r²SCAN of a compound with moments on an open d shell can be several times too narrow."]}, "run_times": {"relaxation_and_ground_state": ["The learned potential PET-MAD, first guess at the structure, which DFT may not use (14 atoms): 15 s on 4 vCPUs (AMD EPYC).", "r²SCAN single point, 8 runs: from 7 s (14 atoms, 36 k-points, light settings) to 26 s (14 atoms, 144 k-points, spin-polarised) on 4 vCPUs, summing to 94 s.", "r²SCAN single point, 6 runs (28 atoms, spin-polarised): from 9 s (18 k-points, light settings) to 26 s (72 k-points) on 16 vCPUs (Intel Xeon), summing to 92 s.", "r²SCAN relaxation (14 atoms, 36 k-points, spin-polarised, 8 steps): 20 s on 16 vCPUs (Intel Xeon).", "r²SCAN single point with band energies, 3 runs (28 atoms, 72 k-points, spin-polarised): from 19 s (bands at 49 k-points) to 30 s (bands at 10 k-points) on 16 vCPUs, summing to 74 s.", "Together these used 57 vCPU-minutes."]}}